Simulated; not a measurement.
{"formula": "TiNbO4", "space_group": "I-4m2", "property": "Bader charges", "method": {"name": "r²SCAN+U (U = 1.4 eV on Ti), with Bader's analysis of the density", "program": "our DFT code", "known_error": "In our tests on over 100 crystals, our DFT code's and VASP's mean charges of an element differed by 0.01 e in the median, and by about 0.3 e at most, in perchlorates, where our DFT code's match a calculation with all the electrons."}, "notes": ["A Bader charge is not an oxidation state: in a salt it's usually smaller, and in an alloy it also counts how the atoms share the space.", "Our own script averages the atoms' charges, and gives any maximum of the density on a bond between two like atoms of a non-metal or metalloid to those atoms.", "Electrons between the atoms, as in an electride, count as an atom's unless the density has a maximum there.", "The remaining notes are on the crystal's structure and ground state.", "r²SCAN+U can choose the wrong magnetic order, or give one to a crystal that really has none.", "A U can give moments to a compound with one d electron that really has none, as it does the metal SrVO₃, and VO₂, whose ions really pair."], "caution": "The crystal's structure or ground state is in some doubt; see the notes after the results.", "values": {"mean_charges_e": {"Ti": 2.19, "Nb": 2.79, "O": -1.25}, "mean_basin_volumes_Å3": {"Ti": 7.9, "Nb": 9.4, "O": 14.5}}, "structure": {"cell": {"a": 3.917, "c": 9.807}, "sites": [["Ti", "2a", 0, 0, 0], ["Nb", "2c", 0, 0.5, 0.25], ["O", "4e", 0, 0, 0.2101], ["O", "4f", 0, 0.5, 0.048]], "relaxed_in": "r²SCAN+U (U = 1.4 eV on Ti)", "starting_structure": "a calculated one from the Alexandria database"}, "ground_state": {"method": "r²SCAN+U", "program": "our DFT code", "energy_above_hull_meV_per_atom": 34, "magnetic_order": "ferromagnetic", "kind_of_order_is_decided_in_this_method": false}, "notes_on_the_results": {"notes": ["The remaining notes are on the crystal's structure and ground state.", "The crystal lies 34 meV per atom above another structure of this formula, one from Alexandria in space group C2/m.", "The magnetic order is undecided, since the lowest states are too close to rank with confidence.", "The crystal comes out as a metal with its U, which suits insulators: a U favours moments, and an order of charges or orbitals that would open a gap can be missed."]}, "run_times": {"this_property": ["Our DFT code, r²SCAN+U single point with Bader charges (6 atoms, 2,304 k-points, spin-polarised): 40 s on 16 vCPUs (Intel Xeon)."]}}